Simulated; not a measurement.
{"formula": "C6H2Br2ClF", "space_group": "P2_1/c", "property": "Bader charges", "method": {"name": "r²SCAN+rVV10, with Bader's analysis of the density", "program": "our DFT code", "known_error": "In our tests on over 100 crystals, our DFT code's and VASP's mean charges of an element differed by 0.01 e in the median, and by about 0.3 e at most, in perchlorates, where our DFT code's match a calculation with all the electrons."}, "notes": ["Sites are numbered by element in the order of the structure's list, and are given only where an element's atoms differ by 0.05 e or more.", "A Bader charge is not an oxidation state: in a salt it's usually smaller, and in an alloy it also counts how the atoms share the space.", "Our own script averages the atoms' charges, and gives any maximum of the density on a bond between two like atoms of a non-metal or metalloid to those atoms.", "The remaining notes are on the crystal's structure and ground state.", "In a crystal of molecules, the gap in r²SCAN+rVV10 was typically 35 to 45% narrower than by G₀W₀ in our tests."], "values": {"mean_charges_e": {"C": 0.11, "H": 0.12, "Br": -0.03, "Cl": -0.19, "F": -0.68}, "charges_of_unlike_sites_e": {"C1": -0.06, "C2": 0.06, "C3": 0.14, "C4": 0.52, "C5": -0.06, "C6": 0.06}, "mean_basin_volumes_Å3": {"C": 9.8, "H": 5.8, "Br": 32.3, "Cl": 28.4, "F": 16.4}}, "structure": {"cell": {"a": 3.827, "b": 13.329, "c": 14.256, "beta": 93.18}, "sites": [["C", "4e", 0.0683, 0.2149, 0.1629], ["C", "4e", 0.094, 0.2109, 0.5954], ["C", "4e", 0.1869, 0.2303, 0.2564], ["C", "4e", 0.2455, 0.1206, 0.6229], ["C", "4e", 0.3381, 0.1769, 0.7803], ["C", "4e", 0.3703, 0.1018, 0.714], ["H", "4e", 0.0021, 0.2228, 0.5231], ["H", "4e", 0.4899, 0.0304, 0.7323], ["Br", "4e", 0.125, 0.5902, 0.3753], ["Br", "4e", 0.4911, 0.6497, 0.5955], ["Cl", "4e", 0.1475, 0.1382, 0.3395], ["F", "4e", 0.2754, 0.0486, 0.5583]], "relaxed_in": "r²SCAN+rVV10", "starting_structure": "a measured one from the Crystallography Open Database"}, "ground_state": {"method": "r²SCAN+rVV10", "program": "our DFT code", "energy_above_hull_meV_per_atom": 244, "magnetic_order": "none"}, "run_times": {"this_property": ["Our DFT code, r²SCAN+rVV10 single point with Bader charges (48 atoms, 56 k-points): 48 s on 16 vCPUs (Intel Xeon)."]}}